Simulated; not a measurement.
{"material": "amorphous SiO₂/largely crystalline HfO₂ with an oxide layer of 75% Mo and 25% Gd", "family": "dipole layers between amorphous silica and largely crystalline hafnia", "design": {"dopant": "Mo", "codopant": "Gd", "share": 25}, "added_cations_1e14_per_cm2": {"Gd": 1.81, "Mo": 5.44}, "method": "Learned potentials made this structure. NEP89 quenched the two films, and PET-MAD relaxed them, and then, with every mass set to 25 u, melted the middle of the stack at 5000 K, held it at 3200 K for 4.5 ps, cooled it to 1400 K in 9 ps and then to 100 K, and relaxed it. r²SCAN in VASP at 420 eV (PAW, Γ point, dipole correction) then relaxed it for up to 12 steps, towards 0.12 eV/Å. Atoms tagged 0 stayed where the potentials put them, and those tagged 2 moved as one body. A threshold shift is the vacuum step of a blank, which is the same stack with a layer of HfO₂, less this stack's. The learned potential is poor for open 4f shells, so it melted Y in place of Gd, and only the DFT relaxation tells the two apart. There Gd is trivalent, with its 4f electrons held in the core, so their levels are left out of the gap. Our DFT code has no PAW file of Eu, Gd or Yb with 4f in the core, so VASP calculated these cells. The undoped ones are our DFT code's.", "check_against_measurements": "This method missed its check: for six elements, differences between mean shifts were 0.32 V off, where 0.25 was allowed and predicting no change gives 0.44. That supports a large change's direction, and not its size. The other quantities are unchecked. Measured with Gd alone, in other stacks: about −0.35 V from a cap of unknown dose, though +0.11 V without the gate's silicon overlayer (Caraveo-Frescas et al., Applied Physics Letters, 2012). No measured shift was compared for Mo.", "limits": "There is no silicon channel, gate metal or fixed charge, and the layer was put at the interface by hand. The potentials have no explicit long-range electrostatics. PET-MAD's energies favour large dipoles more than r²SCAN's do, so it probably exaggerates differences between layers. The slab's free faces can set its gap. The melt's height is fixed by an assumed volume for each oxide, which the added thickness mostly repeats.", "note": "This is one small glass. Its step scatters from glass to glass by 0.6 to 1.2 V, depending on the layer, so only the mean of many is a prediction. A state's shares are of its weight inside VASP's PAW spheres, and another division would give other shares.", "zero_of_the_shifts": "The blank only adds HfO₂ to HfO₂, which should shift nothing, yet its vacuum step lies 0.26 ± 0.05 V from that of the stack with no layer, for an unknown cause. So the zero of these shifts is unsure by about that much, and those from the blank were mostly more negative than the measured ones.", "threshold_shift_of_all_cells_V": {"mean": -0.372, "standard_error": 0.076, "cells": 127, "mean_from_the_stack_with_no_layer": -0.111}, "r2SCAN": {"vacuum_step_hafnia_less_silica_eV": -1.069, "slab_gap_eV": 2.107, "highest_filled_state_shares": {"Si": 0.0, "O": 0.91, "Hf": 0.07, "Mo": 0.01, "Gd": 0.01}, "lowest_empty_state_shares": {"Si": 0.01, "O": 0.25, "Hf": 0.0, "Mo": 0.74, "Gd": 0.0}, "threshold_shift_V": -0.198, "largest_force_left_eV_per_angstrom": 0.098, "dopants": {"Gd": {"effective_coordination_number": 5.1, "oxygen_bond_angstrom": 2.287, "share_of_its_oxygens_on_Si": 0.42, "share_of_its_oxygens_on_Hf": 0.25}, "Mo": {"effective_coordination_number": 4.13, "oxygen_bond_angstrom": 1.812, "share_of_its_oxygens_on_Si": 0.32, "share_of_its_oxygens_on_Hf": 0.46}}, "Si_O_Si_bridges": 41, "oxygens_on_one_Si": 14, "O_O_bonds": 0}, "structure_from_the_learned_potentials": {"cell_angstrom": [10.5, 10.5, 30.0], "elements": "Si O Si O O O O O O Si O O Si O O O Si O O O Si O O O Si O O O O O Si O Si Si Si Si Si Si O O O O O Si Si O O O Si O O Si O Si Si O O Si O Si O O O O Si O O O O O Si O O O O Hf O O O O Hf O O Hf O Hf Hf O O O O O Hf O Hf O Hf O Hf Hf Hf O Hf O Hf O Hf O Hf O O Hf O O Hf O Hf O O O O O O Hf Hf Hf Hf O O O O Hf O O O O O O O O O Hf O O O O O O O O O O Mo O O O O O Mo Mo Gd Mo O O Mo Mo O Gd O O O O O", "tags": "11010110011110111000000011111010111100011100100100101001100110111001000112222112122212121111211211121212221122211211221112111221122222221111221211111111111111111111111111111", "positions_angstrom": [[8.296, 3.301, 11.716], [9.248, 5.315, 14.284], [9.562, 9.841, 6.322], [8.641, 7.444, 12.844], [8.583, 8.67, 5.714], [9.858, 3.009, 11.595], [0.964, 1.108, 11.44], [3.155, 3.699, 7.878], [9.185, 4.072, 5.618], [4.506, 6.945, 10.406], [1.767, 9.575, 10.002], [0.044, 9.141, 11.888], [7.188, 7.992, 9.555], [2.905, 9.26, 7.61], [4.009, 8.31, 9.731], [5.256, 2.853, 9.627], [3.146, 9.545, 9.168], [1.441, 1.63, 7.313], [7.373, 2.01, 5.797], [2.531, 6.176, 7.327], [7.741, 3.559, 6.249], [5.068, 5.57, 7.607], [2.299, 7.861, 5.387], [6.284, 1.317, 8.069], [1.331, 10.063, 11.491], [1.237, 2.929, 9.589], [8.629, 7.941, 10.314], [5.468, 8.954, 12.147], [5.816, 0.892, 11.296], [8.574, 0.166, 7.339], [6.494, 9.94, 11.386], [7.752, 3.458, 7.904], [8.56, 8.335, 16.564], [6.779, 2.641, 8.971], [4.64, 1.521, 10.335], [6.518, 2.742, 14.255], [7.122, 0.737, 6.812], [2.515, 6.272, 5.71], [0.587, 4.054, 7.333], [10.485, 0.829, 14.065], [3.945, 0.452, 9.349], [3.669, 5.696, 9.73], [2.121, 0.061, 5.409], [1.067, 1.28, 5.744], [9.206, 5.909, 12.739], [4.037, 5.784, 5.233], [10.129, 0.573, 5.41], [2.671, 9.936, 12.492], [3.575, 5.255, 8.162], [0.416, 9.106, 6.834], [3.535, 1.829, 11.496], [7.108, 8.424, 6.413], [8.192, 4.929, 11.91], [5.492, 5.781, 6.047], [1.964, 9.177, 6.284], [7.977, 9.859, 12.037], [7.116, 8.865, 16.069], [1.657, 3.068, 8.049], [7.347, 8.009, 7.973], [0.887, 2.706, 11.176], [6.592, 9.463, 9.857], [6.373, 9.893, 6.254], [6.118, 6.876, 10.126], [1.839, 3.674, 12.012], [9.017, 8.609, 11.776], [0.985, 2.749, 5.035], [1.237, 5.369, 5.162], [7.674, 2.738, 10.312], [6.233, 7.219, 5.781], [6.572, 4.59, 5.721], [0.334, 4.105, 5.732], [5.026, 2.225, 13.645], [7.503, 1.341, 21.311], [2.279, 8.231, 23.144], [0.516, 3.297, 24.959], [4.028, 7.117, 23.431], [5.773, 5.71, 22.945], [1.686, 8.744, 18.344], [4.087, 5.975, 16.722], [7.532, 0.49, 24.896], [5.618, 0.746, 20.715], [4.024, 3.301, 24.958], [0.522, 0.488, 24.902], [4.021, 1.866, 23.433], [0.547, 1.773, 21.385], [0.528, 7.114, 23.438], [9.31, 5.234, 20.831], [7.519, 3.3, 24.955], [8.942, 9.191, 20.455], [4.067, 6.749, 21.303], [5.704, 5.267, 18.818], [3.805, 10.327, 19.754], [9.27, 4.45, 24.533], [3.792, 4.338, 20.32], [5.732, 5.257, 20.751], [2.266, 0.454, 22.948], [9.385, 0.666, 20.797], [0.662, 6.891, 21.156], [5.669, 10.198, 16.137], [2.27, 4.449, 24.533], [2.222, 0.704, 20.818], [5.771, 2.982, 23.138], [3.763, 4.538, 18.177], [4.02, 5.741, 24.899], [0.518, 1.864, 23.43], [4.034, 8.549, 24.959], [2.724, 7.383, 17.099], [1.812, 10.407, 16.084], [5.773, 4.451, 24.527], [7.527, 8.55, 24.957], [5.778, 8.234, 23.136], [2.451, 5.766, 20.792], [4.065, 8.921, 16.921], [9.271, 5.71, 22.952], [0.131, 8.263, 19.606], [3.977, 1.693, 21.407], [9.281, 9.702, 24.528], [9.281, 8.232, 23.144], [8.64, 6.723, 16.318], [2.145, 3.589, 17.774], [9.14, 6.713, 19.559], [0.532, 8.546, 24.965], [4.513, 10.074, 14.296], [2.961, 10.477, 17.893], [0.385, 2.88, 18.423], [7.523, 1.866, 23.427], [5.78, 9.699, 24.528], [4.447, 1.01, 17.12], [6.691, 7.439, 18.262], [5.775, 0.457, 22.945], [7.519, 5.742, 24.905], [7.527, 7.117, 23.432], [4.024, 0.49, 24.901], [2.269, 2.978, 23.147], [9.276, 0.456, 22.941], [2.264, 5.706, 22.949], [0.793, 9.777, 20.72], [10.254, 1.688, 16.699], [5.451, 7.419, 14.461], [0.321, 4.272, 20.003], [0.522, 5.739, 24.91], [2.279, 9.699, 24.533], [6.861, 0.535, 17.658], [9.27, 2.984, 23.139], [9.656, 9.231, 15.726], [7.545, 4.398, 20.885], [5.044, 3.485, 16.968], [8.952, 8.706, 18.125], [7.571, 3.43, 17.505], [2.469, 1.79, 14.1], [2.564, 6.267, 18.825], [1.256, 4.984, 14.856], [10.365, 5.563, 15.765], [6.504, 4.227, 14.825], [7.083, 7.001, 21.063], [0.829, 6.97, 16.434], [0.202, 6.048, 12.196], [6.596, 1.577, 15.428], [7.5, 8.12, 19.619], [4.317, 8.212, 13.501], [2.098, 5.54, 12.818], [6.294, 2.268, 17.634], [6.386, 9.452, 20.053], [7.561, 2.592, 12.995], [0.126, 0.317, 15.659], [3.666, 1.086, 13.209], [5.761, 2.269, 19.372], [6.425, 5.471, 16.587], [3.995, 6.843, 11.986], [10.104, 4.388, 17.026], [9.429, 1.744, 19.222], [2.818, 7.55, 14.186], [1.722, 1.291, 18.913]]}, "structure_after_r2SCAN": {"cell_angstrom": [10.5, 10.5, 30.0], "elements": "Si O Si O O O O O O Si O O Si O O O Si O O O Si O O O Si O O O O O Si O Si Si Si Si Si Si O O O O O Si Si O O O Si O O Si O Si Si O O Si O Si O O O O Si O O O O O Si O O O O Hf O O O O Hf O O Hf O Hf Hf O O O O O Hf O Hf O Hf O Hf Hf Hf O Hf O Hf O Hf O Hf O O Hf O O Hf O Hf O O O O O O Hf Hf Hf Hf O O O O Hf O O O O O O O O O Hf O O O O O O O O O O Mo O O O O O Mo Mo Gd Mo O O Mo Mo O Gd O O O O O", "tags": "11010110011110111000000011111010111100011100100100101001100110111001000112222112122212121111211211121212221122211211221112111221122222221111221211111111111111111111111111111", "positions_angstrom": [[8.292, 3.31, 11.689], [9.213, 5.303, 14.24], [9.562, 9.841, 6.322], [8.621, 7.457, 12.822], [8.583, 8.67, 5.714], [9.851, 3.011, 11.573], [0.958, 1.108, 11.38], [3.155, 3.699, 7.878], [9.185, 4.072, 5.618], [4.51, 6.965, 10.398], [1.77, 9.549, 10.003], [0.044, 9.145, 11.892], [7.189, 8.005, 9.554], [2.905, 9.26, 7.61], [4.033, 8.327, 9.707], [5.248, 2.875, 9.601], [3.146, 9.55, 9.163], [1.441, 1.63, 7.313], [7.373, 2.01, 5.797], [2.531, 6.176, 7.327], [7.741, 3.559, 6.249], [5.068, 5.57, 7.607], [2.299, 7.861, 5.387], [6.284, 1.317, 8.069], [1.322, 10.066, 11.478], [1.238, 2.948, 9.585], [8.634, 7.968, 10.303], [5.487, 8.995, 12.152], [5.803, 0.916, 11.265], [8.574, 0.166, 7.339], [6.5, 9.972, 11.368], [7.752, 3.458, 7.904], [8.567, 8.423, 16.452], [6.774, 2.643, 8.964], [4.625, 1.543, 10.31], [6.496, 2.774, 14.192], [7.122, 0.737, 6.812], [2.515, 6.272, 5.71], [0.587, 4.054, 7.333], [10.529, 0.873, 13.941], [3.932, 0.464, 9.335], [3.677, 5.71, 9.726], [2.121, 0.061, 5.409], [1.067, 1.28, 5.744], [9.174, 5.916, 12.71], [4.037, 5.784, 5.233], [10.129, 0.573, 5.41], [2.652, 9.959, 12.482], [3.575, 5.255, 8.162], [0.416, 9.106, 6.834], [3.513, 1.851, 11.461], [7.108, 8.424, 6.413], [8.178, 4.94, 11.853], [5.492, 5.781, 6.047], [1.964, 9.177, 6.284], [7.987, 9.894, 12.01], [7.132, 8.963, 15.946], [1.657, 3.068, 8.049], [7.347, 8.009, 7.973], [0.879, 2.708, 11.164], [6.59, 9.478, 9.842], [6.373, 9.893, 6.254], [6.124, 6.889, 10.139], [1.83, 3.658, 12.02], [9.013, 8.63, 11.77], [0.985, 2.749, 5.035], [1.237, 5.369, 5.162], [7.667, 2.724, 10.299], [6.233, 7.219, 5.781], [6.572, 4.59, 5.721], [0.334, 4.105, 5.732], [5.025, 2.22, 13.584], [7.473, 1.424, 21.18], [2.241, 8.311, 22.999], [0.478, 3.378, 24.814], [3.99, 7.198, 23.286], [5.736, 5.791, 22.8], [1.674, 8.805, 18.243], [4.035, 6.023, 16.597], [7.494, 0.571, 24.751], [5.596, 0.829, 20.592], [3.986, 3.382, 24.812], [0.484, 0.569, 24.757], [3.984, 1.947, 23.288], [0.519, 1.855, 21.25], [0.49, 7.195, 23.292], [9.299, 5.328, 20.708], [7.482, 3.381, 24.81], [8.918, 9.28, 20.335], [4.022, 6.819, 21.179], [5.666, 5.373, 18.707], [3.764, 10.38, 19.661], [9.232, 4.53, 24.387], [3.77, 4.419, 20.21], [5.699, 5.348, 20.631], [2.228, 0.534, 22.802], [9.358, 0.748, 20.667], [0.632, 6.972, 21.033], [5.65, 10.244, 16.099], [2.232, 4.53, 24.388], [2.194, 0.781, 20.697], [5.734, 3.062, 22.992], [3.754, 4.606, 18.071], [3.982, 5.822, 24.754], [0.48, 1.944, 23.285], [3.996, 8.63, 24.814], [2.712, 7.449, 17.0], [1.838, 10.445, 15.984], [5.735, 4.532, 24.382], [7.49, 8.63, 24.812], [5.74, 8.314, 22.991], [2.416, 5.825, 20.662], [4.077, 8.975, 16.855], [9.233, 5.79, 22.807], [0.104, 8.35, 19.496], [3.944, 1.766, 21.274], [9.243, 9.783, 24.383], [9.243, 8.312, 22.999], [8.657, 6.814, 16.191], [2.144, 3.641, 17.698], [9.11, 6.809, 19.46], [0.495, 8.627, 24.82], [4.505, 10.098, 14.267], [2.951, 10.523, 17.808], [0.39, 2.943, 18.331], [7.485, 1.946, 23.281], [5.743, 9.78, 24.382], [4.439, 1.061, 17.046], [6.699, 7.526, 18.118], [5.737, 0.538, 22.8], [7.481, 5.823, 24.759], [7.49, 7.198, 23.287], [3.986, 0.571, 24.756], [2.231, 3.058, 23.002], [9.238, 0.537, 22.796], [2.226, 5.786, 22.804], [0.754, 9.869, 20.59], [10.3, 1.773, 16.584], [5.471, 7.415, 14.435], [0.317, 4.361, 19.906], [0.484, 5.819, 24.764], [2.241, 9.78, 24.388], [6.84, 0.59, 17.594], [9.232, 3.065, 22.994], [9.677, 9.314, 15.625], [7.526, 4.525, 20.764], [5.021, 3.547, 16.868], [8.951, 8.789, 18.015], [7.55, 3.514, 17.383], [2.471, 1.828, 14.088], [2.561, 6.328, 18.711], [1.225, 5.016, 14.806], [10.336, 5.617, 15.722], [6.425, 4.274, 14.7], [7.025, 7.106, 20.93], [0.821, 7.019, 16.366], [0.169, 6.056, 12.151], [6.576, 1.631, 15.374], [7.48, 8.216, 19.495], [4.333, 8.238, 13.495], [2.085, 5.562, 12.798], [6.282, 2.335, 17.53], [6.363, 9.559, 19.912], [7.565, 2.6, 12.964], [0.159, 0.39, 15.552], [3.65, 1.103, 13.177], [5.744, 2.366, 19.273], [6.388, 5.567, 16.46], [3.985, 6.907, 11.974], [10.09, 4.46, 17.008], [9.413, 1.817, 19.092], [2.832, 7.634, 14.23], [1.709, 1.34, 18.792]]}, "run_times": ["melt and quench of 2 cells with the learned potential PET-MAD, 64 runs (173 atoms): 2,677 to 6,083 s each on 4 vCPUs (AMD EPYC, Intel Xeon).", "r²SCAN relaxation in VASP, 128 runs (173 atoms): 1,698 to 10,120 s each on 16 vCPUs (AMD EPYC, Intel Xeon).", "HSE06 single point in VASP, 4 runs (173 atoms): 1,449 to 2,208 s each on 16 vCPUs (AMD EPYC, Intel Xeon)."]}